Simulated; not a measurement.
{"formula": "Mg2HfO4", "space_group": "C2/m", "property": "point defect", "of": {"defect": "interstitial H"}, "method": {"name": "HSE06 supercell at one k-point, with the atoms held where r²SCAN left them after a search in PBEsol, and corrected for its size", "program": "VASP 6.6.1, with our DFT code for the band gap and the permittivities, and pydefect 0.10.1 for the correction", "known_error": "Hydrogen's levels were 0.09 eV from measured ones on average in eight semiconductors, though in wide gaps it came out deep where a shallow state is also seen."}, "notes": ["Charges from +1 to −1 were calculated, in a supercell of 63 atoms whose images lie 9.8 Å apart. There, at one mean-value k-point, away from Γ, VASP relaxed twelve defect structures with PBEsol, and then, with r²SCAN, the best at each charge that the defect held. A relaxation stops, often at its first step in the second functional, once it is predicted to gain under 4 meV more in the first or 8 meV in the second, and that gain is counted. One that runs out of steps may have up to 50 meV left. The size correction (after Kumagai and Oba) uses a static permittivity of 5.6 to 19.1 by axis.", "VASP then ran HSE06 on four of the defect's structures and on the perfect cell, with the atoms held. Those are the states that were stable in r²SCAN or might become so, and the hybrid hasn't tested any other charge. The valence-band top is the perfect cell's highest level, moved by r²SCAN's step from its k-point to the true top, and the gap of 5.5 eV is HSE06's by our DFT code. These values leave out spin–orbit coupling, which hardly changes the ground state's gap.", "Only its likeliest places were calculated, so a lower one may have been missed. Only the nearest neighbours are listed, so longer bonds may be left out.", "The remaining notes are on the crystal's structure and ground state.", "The gap in r²SCAN is typically 20 to 30% too narrow, by our tests."], "caution": "Some of these results are doubtful; see the notes after them.", "structure": {"cell": {"a": 10.979, "b": 3.302, "c": 5.133, "beta": 106.39}, "sites": [["Mg", "4i", 0.3538, 0, 0.4777], ["Hf", "2a", 0, 0, 0], ["O", "4i", 0.1628, 0, 0.3217], ["O", "4i", 0.4478, 0, 0.2057]], "relaxed_in": "r²SCAN", "starting_structure": "a calculated one from the Alexandria database"}, "values": {"host_band_gap_eV": 5.49, "stable_charges": [1, -1], "transition_levels": [{"charges": "+1/-1", "above_valence_band_eV": 3.93, "below_conduction_band_eV": 1.56}]}, "ground_state": {"method": "r²SCAN", "program": "our DFT code", "energy_above_hull_meV_per_atom": 90, "magnetic_order": "none"}, "notes_on_the_results": {"notes": ["As the Fermi level rises through the gap, the defect's charge goes from +1 to −1. (+1/−1) lies 3.93 eV above the valence-band top and 1.56 eV below the conduction-band bottom. It takes more than one electron at once (negative U), and there the charge 0 lies 1.48 eV higher.", "Counting from the valence-band top, the study from r²SCAN's energies, in the same gap, has (+1/−1) at 3.82 eV.", "At a charge of +1, it has 1 O at 0.98 Å. At a charge of −1, it has 1 Hf at 1.96 Å, 2 Mg at 2.07 Å and 2 O at 2.29 Å.", "HSE06 often makes so wide a gap too narrow, by a few tenths of an eV or, in the widest, by over 2 eV, so levels may lie further from one edge or both than is given, and one just inside the true gap may be missed."]}, "run_times": {"this_property": ["Our DFT code, r²SCAN single point (7 atoms, 120 k-points): 6 s on 4 vCPUs (AMD EPYC).", "Our DFT code, HSE06 single point with band energies (7 atoms, 72 k-points, bands at 1 k-point): 24 s on 16 vCPUs (AMD EPYC).", "Our DFT code, r²SCAN single point with band energies (7 atoms, 225 k-points, bands at 4 k-points): 8 s on 4 vCPUs (AMD EPYC).", "Our DFT code, r²SCAN DFPT Γ-point phonons, permittivity and Born charges with their ground state (7 atoms, 120 k-points, further k-points of its own for the field's response): 14 s on 16 vCPUs (AMD EPYC).", "pydefect, finite-size charge corrections, 17 runs: 2 to 3 s each on 4 vCPUs (AMD EPYC), summing to 47 s.", "Its runs, timed or not, include those on the perfect crystal, and the semilocal search for the defect's structures."]}}